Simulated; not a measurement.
{"formula": "MnSc2TeO8", "space_group": "Cmmm", "property": "band gap", "method": {"name": "HSE06, without phonons or spin–orbit coupling, but for the values that name the coupling", "program": "dft", "known_error": "In our tests on 44 magnetic insulators of 3d metals, HSE06 missed the measured gap, mostly an edge of absorption, by 0.7 eV on average, and was usually too wide."}, "notes": ["Whether the gap is direct is judged in the zone of the magnetic cell, which is twice as large as the crystal's primitive cell and folds its bands.", "That is with the moments along c, and is only an estimate, since a magnet's band edges may be other states in the two methods.", "The remaining notes are on the crystal's structure and ground state.", "r²SCAN+U can choose the wrong magnetic order, or give one to a crystal that really has none."], "values": {"band_gap_eV": 2.28, "gap_type": "indirect", "least_direct_gap_eV": 2.63, "band_gap_with_spin_orbit_eV": 2.28, "sizes_of_the_largest_moments_within_atomic_spheres_μB": {"Mn": 2.66}}, "structure": {"cell": {"a": 6.496, "b": 6.805, "c": 6.109}, "sites": [["Mn", "2a", 0, 0, 0], ["Sc", "4l", 0, 0.5, 0.2407], ["Te", "2d", 0, 0, 0.5], ["O", "4g", 0.2872, 0, 0], ["O", "4h", 0.2918, 0, 0.5], ["O", "8n", 0, 0.1818, 0.2528]], "relaxed_in": "r²SCAN+U (U = 1.7 eV on Mn)", "starting_structure": "a calculated one from the Alexandria database"}, "ground_state": {"method": "r²SCAN+U", "program": "dft", "energy_above_hull_meV_per_atom": 66, "band_gap_eV": 1.13, "band_gap_with_spin_orbit_eV": 1.13, "magnetic_order": "antiferromagnetic"}, "notes_on_the_results": {"notes": ["Spin–orbit coupling doesn't change the gap in r²SCAN+U on this structure, and so is taken not to change HSE06's."]}, "run_times": {"this_property": ["HSE06 single point with band energies (24 atoms, 30 k-points, bands at 7 k-points, spin-polarised): 57 s on 16 vCPUs (AMD EPYC)."]}}